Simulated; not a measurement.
{"material": "amorphous SiO₂/largely crystalline HfO₂ with an oxide layer of 75% Pa and 25% B", "family": "dipole layers between amorphous silica and largely crystalline hafnia", "design": {"dopant": "B", "codopant": "Pa", "share": 75}, "added_cations_1e14_per_cm2": {"B": 1.81, "Pa": 5.44}, "method": "Learned potentials made this structure. NEP89 quenched the two films, and PET-MAD relaxed them, and then, with every mass set to 25 u, melted the middle of the stack at 5000 K, held it at 3200 K for 4.5 ps, cooled it to 1400 K in 9 ps and then to 100 K, and relaxed it. r²SCAN at 500 eV (PAW, Γ point, dipole correction) then relaxed it for up to 12 steps, towards 0.12 eV/Å. Atoms tagged 0 stayed where the potentials put them, and those tagged 2 moved as one body. The undoped stacks' and crystalline oxides' values were calculated beforehand in the DFT code, with the same PAW files. A threshold shift is the vacuum step of a blank, which is the same stack with a layer of HfO₂, less this stack's.", "check_against_measurements": "This method missed its check: for six elements, differences between mean shifts were 0.32 V off, where 0.25 was allowed and predicting no change gives 0.44. That supports a large change's direction, and not its size. The other quantities are unchecked. No measured shift was compared for B. No measured shift was compared for Pa.", "limits": "There is no silicon channel, gate metal or fixed charge, and the layer was put at the interface by hand. The potentials have no explicit long-range electrostatics. PET-MAD's energies favour large dipoles more than r²SCAN's do, so it probably exaggerates differences between layers. The slab's free faces can set its gap. The melt's height is fixed by an assumed volume for each oxide, which the added thickness mostly repeats.", "note": "This is one small glass. Its step scatters from glass to glass by 0.6 to 1.2 V, depending on the layer, so only the mean of many is a prediction. A state's shares are as the DFT code divides it among the atoms, and another division would give other shares.", "zero_of_the_shifts": "The blank only adds HfO₂ to HfO₂, which should shift nothing, yet its vacuum step lies 0.26 ± 0.05 V from that of the stack with no layer, for an unknown cause. So the zero of these shifts is unsure by about that much, and those from the blank were mostly more negative than the measured ones. This layer's mean shift is negative from the blank and positive from the stack with no layer, so the calculation doesn't show which way it moves a threshold.", "threshold_shift_of_all_cells_V": {"mean": -0.244, "standard_error": 0.064, "cells": 126, "mean_from_the_stack_with_no_layer": 0.022}, "r2SCAN": {"vacuum_step_hafnia_less_silica_eV": 0.158, "slab_gap_eV": 2.621, "highest_filled_state_shares": {"Si": 0.0, "O": 0.95, "Hf": 0.05, "Pa": 0.0, "B": 0.0}, "lowest_empty_state_shares": {"Si": 0.0, "O": 0.1, "Hf": 0.0, "Pa": 0.9, "B": 0.0}, "threshold_shift_V": -2.25, "largest_force_left_eV_per_angstrom": 0.119, "dopants": {"B": {"effective_coordination_number": 3.48, "oxygen_bond_angstrom": 1.426, "share_of_its_oxygens_on_Si": 0.0, "share_of_its_oxygens_on_Hf": 0.86}, "Pa": {"effective_coordination_number": 5.02, "oxygen_bond_angstrom": 2.163, "share_of_its_oxygens_on_Si": 0.04, "share_of_its_oxygens_on_Hf": 0.61}}, "Si_O_Si_bridges": 47, "oxygens_on_one_Si": 2, "O_O_bonds": 0}, "structure_from_the_learned_potentials": {"cell_angstrom": [10.5, 10.5, 30.0], "elements": "Si O Si Si Si O O O O Si O O Si O O O O O Si O O Si O O Si Si O Si O Si O O O O Si O O Si O Si O O O Si Si O Si Si Si O Si O O O Si O O O O O O O O Si O O O O O Si O O O Hf Hf Hf Hf Hf Hf O Hf O Hf O O O O O Hf Hf O O O O Hf O O O Hf O O O O O Hf O O O O Hf Hf Hf Hf O O O O O O O O Hf O Hf O O O Hf O O O O Hf O O O O Hf O Hf O O Hf O O O Pa O O O O O Pa O O O Pa O O Pa O O O O Pa B Pa O O B", "tags": "11110110001110111110001100100110001001000111100100111100011001000011011112122121111121212221122221111212121121221211221111211221112211222222122211111111111111111111111111", "positions_angstrom": [[9.216, 8.635, 11.976], [8.516, 10.06, 11.819], [6.508, 7.69, 12.15], [2.184, 7.093, 9.671], [8.864, 7.868, 6.619], [9.986, 1.551, 12.672], [1.269, 5.804, 10.02], [5.533, 2.681, 6.957], [7.373, 4.471, 6.317], [2.384, 2.802, 9.172], [2.013, 7.147, 13.264], [9.476, 4.302, 10.552], [4.958, 4.968, 12.141], [10.433, 10.126, 8.848], [4.488, 10.026, 10.744], [8.901, 1.368, 10.064], [0.229, 8.83, 12.53], [3.163, 1.622, 9.941], [7.966, 7.434, 9.669], [9.747, 3.645, 5.668], [7.304, 3.575, 8.761], [9.928, 2.061, 6.048], [6.692, 7.995, 10.55], [8.023, 7.818, 12.828], [4.35, 5.27, 9.077], [6.373, 3.944, 7.467], [2.258, 8.118, 10.901], [0.784, 9.171, 7.835], [3.167, 4.187, 8.957], [1.944, 5.549, 13.283], [0.883, 4.797, 12.319], [6.188, 0.344, 5.938], [8.029, 0.079, 7.783], [1.421, 7.861, 8.521], [0.572, 4.53, 10.757], [2.064, 2.247, 7.709], [4.922, 0.519, 8.29], [5.902, 2.05, 12.132], [10.311, 8.581, 6.698], [8.949, 4.845, 6.449], [3.718, 6.763, 9.156], [5.63, 3.853, 16.291], [9.287, 7.869, 10.53], [8.498, 4.557, 9.294], [4.576, 0.859, 9.827], [1.906, 10.106, 7.152], [2.13, 1.106, 6.576], [8.795, 1.147, 11.684], [5.07, 1.144, 6.79], [5.334, 5.141, 7.808], [4.447, 9.964, 12.373], [5.524, 8.803, 12.842], [5.634, 1.871, 10.535], [7.676, 5.863, 9.736], [7.746, 10.481, 6.178], [3.649, 1.097, 5.992], [9.071, 6.394, 5.944], [4.983, 4.939, 10.535], [5.503, 3.533, 12.707], [9.815, 1.931, 7.677], [0.899, 1.515, 5.577], [4.986, 0.919, 12.907], [9.45, 4.824, 8.006], [9.256, 0.728, 8.616], [8.181, 7.773, 8.104], [7.981, 8.925, 5.738], [3.475, 5.017, 12.865], [7.481, 1.873, 12.326], [8.751, 1.072, 5.46], [1.825, 8.483, 12.409], [5.877, 6.245, 12.545], [1.162, 3.159, 10.147], [1.86, 9.14, 20.561], [7.146, 9.056, 24.11], [5.313, 7.142, 19.18], [8.896, 6.472, 23.012], [5.394, 1.22, 23.009], [3.84, 4.356, 20.51], [5.394, 6.47, 23.013], [3.684, 5.822, 19.179], [7.199, 4.67, 20.338], [5.354, 0.648, 20.907], [9.077, 2.132, 18.956], [1.621, 5.13, 14.787], [1.893, 10.351, 24.48], [8.706, 9.744, 15.369], [0.149, 5.064, 22.532], [7.346, 6.406, 15.438], [0.146, 9.059, 24.111], [1.894, 6.47, 23.016], [0.142, 10.313, 22.527], [1.741, 1.176, 20.816], [1.226, 2.545, 15.235], [3.643, 10.308, 22.525], [0.146, 3.807, 24.113], [7.146, 2.333, 22.721], [1.893, 2.657, 24.537], [5.532, 6.097, 20.927], [8.592, 7.585, 19.371], [4.819, 0.432, 18.427], [9.016, 6.185, 20.792], [8.896, 7.908, 24.538], [1.74, 6.313, 20.963], [5.394, 10.349, 24.482], [7.155, 10.357, 20.417], [0.146, 7.589, 22.721], [7.501, 0.779, 18.645], [7.154, 6.051, 18.818], [8.893, 10.35, 24.486], [3.504, 0.023, 20.079], [8.896, 1.221, 23.011], [3.646, 9.056, 24.11], [0.098, 10.038, 20.341], [1.895, 7.91, 24.54], [5.907, 9.988, 15.889], [8.876, 9.04, 20.708], [7.147, 10.306, 22.526], [3.644, 7.583, 22.724], [3.94, 8.529, 19.58], [2.928, 9.606, 12.868], [2.36, 4.151, 17.06], [10.044, 9.249, 16.883], [0.145, 2.341, 22.718], [0.966, 5.875, 16.671], [1.889, 3.663, 21.028], [7.146, 7.583, 22.722], [8.892, 5.099, 24.483], [2.083, 7.451, 19.38], [8.916, 1.052, 20.826], [0.08, 8.314, 18.904], [5.395, 2.657, 24.535], [3.641, 5.056, 22.53], [0.268, 4.787, 20.411], [5.608, 3.528, 20.388], [7.143, 5.057, 22.527], [3.644, 2.334, 22.722], [5.393, 5.098, 24.485], [3.644, 3.805, 24.113], [8.897, 2.658, 24.539], [1.892, 1.222, 23.007], [2.307, 0.186, 18.328], [5.395, 7.908, 24.536], [7.145, 3.805, 24.111], [1.895, 5.1, 24.492], [9.011, 3.696, 20.362], [3.769, 1.914, 16.167], [7.819, 4.375, 16.395], [0.677, 2.783, 19.252], [0.789, 5.795, 18.73], [9.694, 2.438, 16.985], [8.856, 3.659, 14.625], [7.368, 1.862, 15.837], [9.716, 1.798, 14.88], [0.276, 7.629, 16.11], [5.098, 7.465, 17.12], [6.713, 8.539, 19.675], [5.92, 1.385, 17.143], [8.258, 8.32, 17.473], [9.568, 5.228, 16.884], [1.677, 1.718, 17.21], [3.154, 2.529, 19.473], [10.148, 0.337, 18.518], [7.501, 3.39, 18.346], [2.668, 7.172, 17.232], [3.671, 3.947, 15.513], [3.905, 6.933, 16.654], [7.014, 8.375, 15.646], [4.005, 6.058, 15.598], [0.589, 0.222, 15.95], [1.865, 2.505, 20.136]]}, "structure_after_r2SCAN": {"cell_angstrom": [10.5, 10.5, 30.0], "elements": "Si O Si Si Si O O O O Si O O Si O O O O O Si O O Si O O Si Si O Si O Si O O O O Si O O Si O Si O O O Si Si O Si Si Si O Si O O O Si O O O O O O O O Si O O O O O Si O O O Hf Hf Hf Hf Hf Hf O Hf O Hf O O O O O Hf Hf O O O O Hf O O O Hf O O O O O Hf O O O O Hf Hf Hf Hf O O O O O O O O Hf O Hf O O O Hf O O O O Hf O O O O Hf O Hf O O Hf O O O Pa O O O O O Pa O O O Pa O O Pa O O O O Pa B Pa O O B", "tags": "11110110001110111110001100100110001001000111100100111100011001000011011112122121111121212221122221111212121121221211221111211221112211222222122211111111111111111111111111", "positions_angstrom": [[9.286, 8.575, 11.986], [8.595, 10.0, 11.814], [6.543, 7.668, 12.103], [2.174, 7.064, 9.666], [8.864, 7.868, 6.619], [10.174, 1.434, 12.558], [1.238, 5.778, 9.974], [5.533, 2.681, 6.957], [7.373, 4.471, 6.317], [2.384, 2.802, 9.172], [2.118, 6.991, 13.3], [9.474, 4.284, 10.562], [5.087, 4.918, 12.011], [10.433, 10.126, 8.848], [4.443, 10.009, 10.725], [8.896, 1.343, 10.061], [0.293, 8.686, 12.56], [3.204, 1.661, 9.954], [8.008, 7.42, 9.665], [9.747, 3.645, 5.668], [7.304, 3.575, 8.761], [9.928, 2.061, 6.048], [6.743, 8.016, 10.52], [8.052, 7.774, 12.823], [4.35, 5.27, 9.077], [6.373, 3.944, 7.467], [2.286, 8.03, 10.937], [0.784, 9.171, 7.835], [3.167, 4.187, 8.957], [2.139, 5.381, 13.212], [0.938, 4.763, 12.303], [6.188, 0.344, 5.938], [8.029, 0.079, 7.783], [1.421, 7.861, 8.521], [0.577, 4.509, 10.756], [2.064, 2.247, 7.709], [4.922, 0.519, 8.29], [6.003, 1.969, 12.083], [10.311, 8.581, 6.698], [8.949, 4.845, 6.449], [3.718, 6.763, 9.156], [6.319, 3.249, 16.037], [9.334, 7.821, 10.531], [8.506, 4.542, 9.298], [4.583, 0.844, 9.826], [1.906, 10.106, 7.152], [2.13, 1.106, 6.576], [8.895, 1.089, 11.684], [5.07, 1.144, 6.79], [5.334, 5.141, 7.808], [4.455, 9.908, 12.352], [5.521, 8.738, 12.755], [5.718, 1.791, 10.5], [7.703, 5.858, 9.734], [7.746, 10.481, 6.178], [3.649, 1.097, 5.992], [9.071, 6.394, 5.944], [5.166, 4.878, 10.414], [5.584, 3.469, 12.637], [9.815, 1.931, 7.677], [0.899, 1.515, 5.577], [5.041, 0.871, 12.869], [9.45, 4.824, 8.006], [9.256, 0.728, 8.616], [8.181, 7.773, 8.104], [7.981, 8.925, 5.738], [3.558, 4.988, 12.488], [7.573, 1.817, 12.32], [8.751, 1.072, 5.46], [1.892, 8.338, 12.466], [5.992, 6.184, 12.467], [1.144, 3.137, 10.122], [2.715, 8.406, 20.37], [8.031, 8.304, 23.887], [6.158, 6.444, 18.935], [9.781, 5.72, 22.788], [6.279, 0.468, 22.786], [4.651, 3.694, 20.284], [6.279, 5.718, 22.789], [4.554, 5.135, 18.911], [8.003, 3.961, 20.116], [6.241, -0.119, 20.677], [9.883, 1.461, 18.769], [2.127, 4.698, 14.645], [2.778, 9.599, 24.257], [9.473, 9.07, 15.18], [1.034, 4.312, 22.309], [8.06, 5.879, 15.262], [1.03, 8.307, 23.888], [2.779, 5.718, 22.793], [1.027, 9.561, 22.304], [2.65, 0.452, 20.597], [2.043, 2.005, 14.929], [4.528, 9.556, 22.302], [1.03, 3.055, 23.89], [8.031, 1.582, 22.498], [2.778, 1.905, 24.313], [6.397, 5.391, 20.677], [9.488, 6.839, 19.098], [5.652, -0.157, 18.213], [9.852, 5.452, 20.544], [9.781, 7.156, 24.315], [2.686, 5.53, 20.746], [6.279, 9.597, 24.258], [8.038, 9.602, 20.198], [1.031, 6.837, 22.498], [8.32, 0.123, 18.446], [7.942, 5.324, 18.508], [9.778, 9.598, 24.262], [4.39, -0.71, 19.844], [9.781, 0.469, 22.788], [4.53, 8.305, 23.886], [0.969, 9.322, 20.127], [2.78, 7.158, 24.316], [6.737, 9.574, 15.751], [9.76, 8.294, 20.44], [8.032, 9.555, 22.302], [4.529, 6.831, 22.5], [4.805, 7.838, 19.353], [2.963, 9.514, 12.895], [3.043, 3.557, 16.818], [10.845, 8.686, 16.68], [1.03, 1.589, 22.495], [1.607, 5.307, 16.554], [2.77, 2.919, 20.881], [8.031, 6.831, 22.499], [9.777, 4.347, 24.26], [2.936, 6.743, 19.192], [9.798, 0.313, 20.6], [0.943, 7.636, 18.648], [6.28, 1.905, 24.312], [4.526, 4.304, 22.306], [1.118, 4.032, 20.237], [6.406, 2.825, 20.178], [8.028, 4.305, 22.304], [4.529, 1.582, 22.499], [6.278, 4.346, 24.262], [4.529, 3.053, 23.89], [9.782, 1.906, 24.315], [2.777, 0.47, 22.784], [3.137, -0.557, 18.108], [6.28, 7.156, 24.313], [8.03, 3.053, 23.888], [2.78, 4.348, 24.269], [9.82, 2.978, 20.168], [4.453, 1.4, 16.102], [8.459, 3.997, 16.328], [1.501, 2.077, 19.148], [1.623, 5.095, 18.6], [10.74, 1.972, 16.918], [9.724, 3.366, 14.712], [8.354, 1.415, 15.773], [10.514, 1.463, 14.804], [1.101, 7.087, 15.919], [5.823, 6.827, 16.868], [7.589, 7.792, 19.452], [6.746, 0.907, 17.011], [9.075, 7.742, 17.287], [10.163, 4.915, 16.974], [2.462, 1.072, 17.162], [3.93, 1.874, 19.17], [11.012, -0.296, 18.308], [8.263, 2.724, 18.162], [3.41, 6.523, 17.067], [4.258, 3.315, 15.253], [4.616, 6.28, 16.445], [7.759, 7.87, 15.548], [4.656, 5.401, 15.38], [1.314, -0.244, 15.794], [2.725, 1.799, 19.973]]}, "run_times": ["melt and quench of 2 cells with the learned potential PET-MAD, 64 runs (170 atoms): 2,174 to 5,826 s each on 4 vCPUs (AMD EPYC, Intel Xeon).", "r²SCAN relaxation, 128 runs (170 atoms): 224 to 2,794 s each on 16 vCPUs (AMD EPYC, Intel Xeon).", "HSE06 single point, 4 runs (170 atoms): 547 to 1,471 s each on 16 vCPUs (AMD EPYC, Intel Xeon)."]}